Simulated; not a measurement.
{"series": "Loss of I from MgIZ as a radical, in the gas", "what_changes": "the ligand Z, which stays", "about": "These values are gathered from the members' own records, and the series may have further members that aren't given here. A pair of members is compared in the methods that have both. The methods disagree on it if two put it in opposite orders, each by more than any stated margin, and it's otherwise too close to tell if one is within that margin. Signs are counted likewise. A percentage is null where the mean size is within the margin. Agreement between methods doesn't show that they're right.", "quantities": [{"quantity": "the reaction's enthalpy at 298 K, in kJ/mol", "methods_and_checks": ["Single points, in Gaussian bases, on PBE0-D3(BJ) structures, with shared vibrational and spin–orbit terms. CCSD(T) is in a triple-zeta basis, with MP2's correction to quadruple zeta. A member may never have been made. The check that follows covers only the members that are marked as within it. On 36 measured main-group bond enthalpies (nearly all to H, halogens or alkyls, and none of them to Ga or In), ωB97M-V is off by a mean of 10 kJ/mol (3.1%), and passes the marks that were set beforehand."], "members": [{"member": "MgCpI (Z = Cp)", "ωB97M-V": 342.7, "PBE0-D3(BJ)": 336.2, "r²SCAN-D4": 336.6, "ωB97M(2)": 335.8, "CCSD(T)": 341.6}, {"member": "MgClI (Z = Cl)", "ωB97M-V": 324.1, "PBE0-D3(BJ)": 319.1, "r²SCAN-D4": 321.0, "ωB97M(2)": 318.4, "CCSD(T)": 325.5}, {"member": "MgI2 (Z = I)", "ωB97M-V": 321.0, "PBE0-D3(BJ)": 316.7, "r²SCAN-D4": 318.9, "ωB97M(2)": 318.2, "CCSD(T)": 324.4}], "agreement": {"margin": 4.0, "all methods": {"on_each_member's_sign": {"agree": 3, "disagree": 0}, "on_each_pair's_order": {"agree": 2, "disagree": 0, "too_close_to_tell": 1}}, "PBE0-D3(BJ) against ωB97M-V": {"on_each_member's_sign": {"agree": 3, "disagree": 0}, "on_each_pair's_order": {"agree": 2, "disagree": 0, "too_close_to_tell": 1}, "mean_difference": -5.27, "mean_absolute_difference_as_percent_of_the_mean_size": 1.6, "mean_absolute_difference_in_changes_between_members_as_percent_of_their_mean_size": 10.1}, "r²SCAN-D4 against ωB97M-V": {"on_each_member's_sign": {"agree": 3, "disagree": 0}, "on_each_pair's_order": {"agree": 2, "disagree": 0, "too_close_to_tell": 1}, "mean_difference": -3.77, "mean_absolute_difference_as_percent_of_the_mean_size": 1.1, "mean_absolute_difference_in_changes_between_members_as_percent_of_their_mean_size": 18.4}, "ωB97M(2) against ωB97M-V": {"on_each_member's_sign": {"agree": 3, "disagree": 0}, "on_each_pair's_order": {"agree": 2, "disagree": 0, "too_close_to_tell": 1}, "mean_difference": -5.13, "mean_absolute_difference_as_percent_of_the_mean_size": 1.6, "mean_absolute_difference_in_changes_between_members_as_percent_of_their_mean_size": 18.9}, "CCSD(T) against ωB97M-V": {"on_each_member's_sign": {"agree": 3, "disagree": 0}, "on_each_pair's_order": {"agree": 2, "disagree": 0, "too_close_to_tell": 1}, "mean_difference": 1.23, "mean_absolute_difference_as_percent_of_the_mean_size": 0.6, "mean_absolute_difference_in_changes_between_members_as_percent_of_their_mean_size": 20.7}}}, {"quantity": "the length of the bond that breaks, in Å", "methods_and_checks": ["Relaxed in PBE0-D3(BJ), in the DFT code. On 33 measured gas-phase bond lengths, PBE0-D3(BJ) is off by a mean of 0.009 Å (0.5%), and passes the marks that were set beforehand."], "members": [{"member": "MgCpI (Z = Cp)", "PBE0-D3(BJ)": 2.549}, {"member": "MgClI (Z = Cl)", "PBE0-D3(BJ)": 2.524}, {"member": "MgI2 (Z = I)", "PBE0-D3(BJ)": 2.528}]}]}